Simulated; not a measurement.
{"formula": "TiBi4", "space_group": "Ibam", "property": "plasma frequency and Fermi velocity", "method": {"name": "r²SCAN+rVV10", "program": "The DFT code and BoltzTraP2 26.3.1", "known_error": "In our tests on 28 metals, its plasma frequencies missed the measured ones by 13% in the median and were mostly too high, most of all in the magnets Fe and FeSn, at 1.7 and 2.6 times the measured."}, "notes": ["BoltzTraP2 interpolated the bands from 2325 irreducible k-points. The sums over the Fermi surface are at 300 K, without spin–orbit coupling. The plasma frequency is Drude's, unscreened. All electrons are taken to have one mean free path λ, which isn't calculated. Correlations that make electrons heavier are left out."], "structure": {"cell": {"a": 7.274, "b": 13.403, "c": 5.848}, "sites": [["Ti", "4a", 0, 0, 0.25], ["Bi", "8j", 0.1585, 0.1671, 0], ["Bi", "8j", 0.1724, 0.4185, 0]], "relaxed_in": "r²SCAN+rVV10", "starting_structure": "a calculated one from the Alexandria database"}, "values": {"plasma_frequency_eV": 3.52, "rms_fermi_velocity_1e5_m_per_s": 5.01, "resistivity_times_mean_free_path_1e-16_ohm_m2": 21.6, "lowest_plasma_frequency_eV": 3.11, "highest_plasma_frequency_eV": 3.88, "resistivity_times_mean_free_path_along_best_axis_1e-16_ohm_m2": 17.6, "resistivity_times_mean_free_path_along_worst_axis_1e-16_ohm_m2": 26.0}, "ground_state": {"method": "r²SCAN+rVV10", "program": "dft", "energy_above_hull_meV_per_atom": 77, "magnetic_order": "none"}, "notes_on_the_results": {"notes": ["The plasma frequency is 3.88 eV along c, 3.53 along b and 3.11 along a, with a root mean square of 3.52. On their own k-mesh, these sums have 0.54 states per eV and atom at the Fermi level.", "The resistivity times λ is 17.6 × 10⁻¹⁶ Ω m² along c, 22.8 along b and 26.0 along a, with a harmonic mean of 21.6."]}, "run_times": {"this_property": ["r²SCAN+rVV10 single point with band energies, 10 runs (10 atoms, 147 k-points): from 8 s (bands at 54 k-points) to 49 s (bands at 1,162 k-points) on 16 vCPUs, summing to 4.6 min.", "BoltzTraP2, band interpolation and Boltzmann transport, 5 runs (10 atoms, 6 bands): from 3 s (54 irreducible k-points) to 30 s (2,325 irreducible k-points) on 4 vCPUs (Intel Xeon), summing to 49 s.", "Together these used 77 vCPU-minutes."]}}